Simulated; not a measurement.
{"material": "Pnma PtSi(011) on Pm-3m LaB₆(111)", "family": "joints between two conductors", "design": {"substrate": "LaB6", "film": "PtSi", "fit": 1}, "method": "One abrupt interface between two stoichiometric slabs in vacuum, at 0 K, with the film strained to the substrate. Indices are on the axes of each space group's standard setting. Each crystal was relaxed beforehand in r²SCAN+rVV10 in VASP. The learned potential PET-MAD ranked its faces and endings, and with D3 chose the arrangement, and but for magnetic metals and some other magnets set the film's thinning and inner displacements and each slab's far face, which DFT holds as they are. r²SCAN+rVV10 in our DFT code (PAW, 480 eV, dipole correction) relaxed up to 6 Å on each side of the interface, and the same atoms of each slab alone, for up to three pairs of endings. The values are those of the pair with the highest work of separation less the cost of its two cuts, which is the potential's less what the bare slabs gain in DFT.", "check_against_measurements": {"summary": "The works were compared with published values for 30 pairs. The 6 pairs of solid elements, whose values rest on estimated surface energies, were 0.27 J/m² off (root mean square), but the 24 of a metal on a carbide, nitride or boride, mostly measured as liquid drops and then raised by 28% (the median by which the solid metals' calculated surface energies exceed their liquids' measured surface tensions), were 1.3 J/m² too high on average, and their differences hardly beat predicting none (1.15 against 1.26 J/m²). The work functions of 41 faces, nearly all of elements, were 0.31 eV off, and 0.11 eV too low on average. Works between other compounds, and the distance, are unchecked. About a fifth of the library was added after this comparison: most of its magnets, ordered alloys and semimetals, every crystal of over 24 atoms, and those with Pr, Nd or a noble gas.", "properties": {"work of separation": {"bar": "missed, with an error in a change of 1.18 J/m², against a bar of 0.45 and 1.44 for predicting no change", "least_change_taken_as_resolved": "1.45 J/m²"}, "contact potential": {"bar": "missed, with an error in a change of 0.41 eV, against a bar of 0.30 and 0.82 for predicting no change", "least_change_taken_as_resolved": "0.45 eV"}}}, "warnings": ["Nothing tests how far the two crystals would react in time, or whether this interface could be grown. Other faces, endings or oxygen contents can give very different values."], "substrate": {"formula": "LaB6", "space_group": "Pm-3m", "lattice_lengths_A": [4.148, 4.148, 4.148], "face": "(111)", "cells_in_the_ending": 1, "outer_planes_before_relaxing": "B₃, La at 0.5 Å, B₃ at 1.0 Å, B₃ at 2.4 Å", "on_the_relaxed_bare_face": "each element's outermost atom lies at a depth of 0.0 Å for B and 0.4 Å for La", "bare_work_function_eV": 3.89}, "film": {"formula": "PtSi", "space_group": "Pnma", "lattice_lengths_A": [5.611, 3.606, 5.932], "face": "(011)", "cells_in_the_ending": 1, "outer_planes_before_relaxing": "Si₂, Pt₂ at 0.9 Å, Pt₂ at 1.2 Å, Si₂ at 2.1 Å", "on_the_relaxed_bare_face": "each element's outermost atom lies at a depth of 0.0 Å for Si and 0.9 Å for Pt", "note": "The lattice lengths are the unstrained crystal's, and the bare levels the strained film's.", "bare_work_function_eV": 5.01}, "fit": "3 cells of PtSi(011) on 4 of LaB₆(111), with [100] along [10-1], in 119.2 Å² and 236 atoms; the film is strained by +4.5% and −2.4% in the plane and −1.1% along its normal", "values": {"work_of_separation_J_per_m2": 1.82, "shortest_distance_across_A": 1.99, "contact_potential_eV": 1.12}, "standard_errors": {}, "definitions": {"work_of_separation_J_per_m2": "The energy to part the interface into two relaxed slabs, with the film still strained.", "shortest_distance_across_A": "The shortest distance between an atom of the substrate and one of the film.", "contact_potential_eV": "The film's work function less the substrate's, on the bare faces that join."}, "search": ["the learned potential PET-MAD, with D3's dispersion, relaxed 32 placings, and has a work of separation of 1.89 J/m² for this one", "LaB₆ ends, before relaxing and in one cell of its face, in B₃, La at 0.5 Å, B₃ at 1.0 Å, B₃ at 2.4 Å", "PtSi ends, before relaxing and in one cell of its face, in Si₂, Pt₂ at 0.9 Å, Pt₂ at 1.2 Å, Si₂ at 2.1 Å"], "other_endings": [], "bonding": "shortest distance across 1.99 Å (Si–B, the film's atom first); contacts within 1.17 times their covalent radii and 0.7 Å of both atoms' shortest: Si–B 5.0 per nm² at 1.99–2.12 Å, Pt–B 5.0 per nm² at 2.39–2.54 Å, Pt–La 5.0 per nm² at 3.48–3.70 Å, Si–La 1.7 per nm² at 3.64–3.65 Å", "structure": {"cell_A": [[5.866, 0.0, 0.0], [0.0, 20.32, 0.0], [0.0, 0.0, 35.84]], "symbols": "B B B La B B B B B B La B B B B B B La B B B B B B La B B B B B B La B B B B B B La B B B B B B La B B B B B B La B B B B B B La B B B B B B La B B B B B B La B B B B B B La B B B B B B La B B B B B B La B B B B B B La B B B B B B La B B B B B B La B B B B B B La B B B B B B La B B B B B B La B B B Si Si Pt Pt Pt Pt Si Si Si Si Pt Pt Pt Pt Si Si Si Si Pt Pt Pt Pt Si Si Si Si Pt Pt Pt Pt Si Si Si Si Pt Pt Pt Pt Si Si Si Si Pt Pt Pt Pt Si Si Si Si Pt Pt Pt Pt Si Si Si Si Pt Pt Pt Pt Si Si Si Si Pt Pt Pt Pt Si Si Si Si Pt Pt Pt Pt Si Si Si Si Pt Pt Pt Pt Si Si Si Si Pt Pt Pt Pt Si Si", "substrate_atoms": 140, "positions_from_the_learned_potential_A": [[5.06, 0.46, 6.54], [2.94, 4.15, 6.54], [0.81, 0.46, 6.54], [5.86, 3.38, 6.95], [3.8, 1.2, 7.27], [2.93, 2.69, 7.26], [2.07, 1.2, 7.27], [2.06, 2.2, 8.75], [2.93, 0.69, 8.75], [3.8, 2.2, 8.75], [0.0, 20.31, 9.31], [0.88, 2.88, 9.72], [5.86, 4.4, 9.73], [4.99, 2.88, 9.73], [4.99, 3.9, 11.17], [5.87, 2.37, 11.17], [0.88, 3.9, 11.17], [2.93, 1.69, 11.65], [3.81, 4.57, 12.15], [0.0, 1.02, 12.14], [2.06, 4.58, 12.16], [4.98, 0.51, 13.56], [2.93, 4.08, 13.6], [0.87, 0.51, 13.57], [0.03, 3.4, 14.15], [3.79, 1.17, 14.53], [2.91, 2.7, 14.56], [2.06, 1.18, 14.56], [2.1, 2.17, 16.06], [2.97, 0.65, 16.02], [3.84, 2.19, 15.94], [0.12, 20.31, 16.31], [0.93, 2.87, 17.05], [0.01, 4.36, 16.81], [5.07, 2.85, 16.79], [2.13, 5.54, 6.54], [0.0, 9.23, 6.54], [3.74, 5.54, 6.54], [2.93, 8.46, 6.95], [0.86, 6.28, 7.27], [0.0, 7.77, 7.26], [5.01, 6.28, 7.27], [5.0, 7.28, 8.75], [0.0, 5.77, 8.75], [0.87, 7.28, 8.75], [2.94, 5.07, 9.31], [3.81, 7.96, 9.72], [2.93, 9.48, 9.73], [2.05, 7.96, 9.73], [2.05, 8.98, 11.17], [2.93, 7.45, 11.17], [3.81, 8.98, 11.17], [0.0, 6.77, 11.65], [0.87, 9.66, 12.14], [2.94, 6.09, 12.14], [4.99, 9.66, 12.15], [2.08, 5.6, 13.58], [0.01, 9.16, 13.57], [3.83, 5.59, 13.57], [2.95, 8.44, 14.21], [0.91, 6.31, 14.54], [0.03, 7.81, 14.55], [5.01, 6.3, 14.5], [4.98, 7.27, 15.96], [0.0, 5.75, 15.91], [0.9, 7.26, 16.02], [2.97, 4.96, 16.84], [3.86, 8.02, 16.98], [2.81, 9.45, 17.04], [2.06, 7.88, 17.16], [5.06, 10.62, 6.54], [2.94, 14.31, 6.54], [0.81, 10.62, 6.54], [5.86, 13.54, 6.95], [3.8, 11.36, 7.27], [2.93, 12.85, 7.26], [2.07, 11.36, 7.27], [2.06, 12.36, 8.75], [2.93, 10.85, 8.75], [3.8, 12.36, 8.75], [0.0, 10.15, 9.31], [0.88, 13.04, 9.72], [5.86, 14.56, 9.73], [4.99, 13.04, 9.73], [4.99, 14.06, 11.17], [5.87, 12.53, 11.17], [0.88, 14.06, 11.17], [2.93, 11.85, 11.65], [3.81, 14.74, 12.15], [5.86, 11.18, 12.14], [2.05, 14.73, 12.15], [4.99, 10.67, 13.57], [2.93, 14.24, 13.59], [0.88, 10.67, 13.56], [5.85, 13.56, 14.15], [3.8, 11.34, 14.56], [2.95, 12.86, 14.56], [2.07, 11.33, 14.53], [2.02, 12.35, 15.94], [2.89, 10.81, 16.02], [3.76, 12.33, 16.06], [5.75, 10.15, 16.31], [0.79, 13.01, 16.8], [5.84, 14.52, 16.81], [4.93, 13.04, 17.06], [2.13, 15.7, 6.54], [0.0, 19.39, 6.54], [3.74, 15.7, 6.54], [2.93, 18.62, 6.95], [0.86, 16.44, 7.27], [0.0, 17.93, 7.26], [5.01, 16.44, 7.27], [5.0, 17.44, 8.75], [0.0, 15.93, 8.75], [0.87, 17.44, 8.75], [2.94, 15.23, 9.31], [3.81, 18.12, 9.72], [2.93, 19.64, 9.73], [2.05, 18.12, 9.73], [2.05, 19.14, 11.17], [2.93, 17.61, 11.17], [3.81, 19.14, 11.17], [0.0, 16.93, 11.65], [0.88, 19.82, 12.15], [2.92, 16.25, 12.14], [4.99, 19.82, 12.14], [2.04, 15.75, 13.56], [5.85, 19.32, 13.57], [3.78, 15.76, 13.58], [2.92, 18.6, 14.21], [0.85, 16.46, 14.5], [5.83, 17.97, 14.55], [4.95, 16.47, 14.54], [4.96, 17.42, 16.02], [5.86, 15.91, 15.9], [0.88, 17.43, 15.96], [2.89, 15.12, 16.85], [3.8, 18.05, 17.16], [3.05, 19.61, 17.04], [2.0, 18.18, 16.98], [3.37, 10.14, 29.3], [2.49, 13.52, 29.3], [1.47, 8.78, 28.56], [4.39, 12.17, 28.56], [1.52, 11.55, 28.28], [4.33, 8.17, 28.27], [5.48, 10.18, 27.61], [0.38, 13.56, 27.61], [3.34, 11.78, 26.45], [2.53, 8.39, 26.45], [1.49, 10.4, 25.62], [4.38, 13.79, 25.61], [1.4, 13.21, 25.37], [4.46, 9.83, 25.36], [5.42, 11.85, 24.48], [0.45, 8.46, 24.49], [3.41, 13.49, 23.42], [2.49, 10.12, 23.44], [1.62, 12.11, 22.48], [4.36, 8.77, 22.71], [1.43, 8.18, 22.22], [4.53, 11.56, 22.31], [5.54, 13.6, 21.53], [0.51, 10.19, 21.33], [3.23, 8.48, 20.44], [2.65, 11.71, 20.26], [1.4, 7.12, 19.19], [4.61, 10.37, 19.68], [1.63, 9.89, 19.0], [4.47, 13.19, 19.37], [5.14, 8.28, 18.61], [0.58, 12.06, 18.57], [3.37, 16.91, 29.3], [2.49, 20.3, 29.3], [1.47, 15.56, 28.56], [4.39, 18.94, 28.56], [1.52, 18.32, 28.28], [4.33, 14.94, 28.27], [5.48, 16.95, 27.61], [0.38, 0.02, 27.61], [3.34, 18.55, 26.45], [2.53, 15.16, 26.45], [1.49, 17.18, 25.62], [4.38, 0.25, 25.61], [1.4, 19.99, 25.37], [4.46, 16.61, 25.36], [5.42, 18.62, 24.48], [0.45, 15.24, 24.49], [3.37, 20.28, 23.43], [2.56, 16.89, 23.49], [1.5, 18.92, 22.72], [4.42, 15.56, 22.6], [1.53, 14.94, 22.44], [4.43, 18.34, 22.21], [5.35, 0.04, 21.33], [0.45, 16.97, 21.65], [3.59, 15.23, 20.34], [2.63, 18.65, 20.44], [1.59, 13.8, 19.86], [4.46, 17.28, 19.18], [1.64, 16.54, 19.69], [4.23, 20.05, 19.0], [5.72, 15.23, 18.66], [0.72, 18.44, 18.62], [3.37, 3.36, 29.3], [2.49, 6.75, 29.3], [1.47, 2.01, 28.56], [4.39, 5.4, 28.56], [1.52, 4.78, 28.28], [4.33, 1.39, 28.27], [5.48, 3.4, 27.61], [0.38, 6.79, 27.61], [3.34, 5.0, 26.45], [2.53, 1.61, 26.45], [1.49, 3.63, 25.62], [4.38, 7.02, 25.61], [1.4, 6.44, 25.37], [4.46, 3.06, 25.36], [5.42, 5.08, 24.48], [0.45, 1.69, 24.49], [3.3, 6.73, 23.48], [2.45, 3.33, 23.43], [1.44, 5.39, 22.61], [4.24, 1.96, 22.48], [1.33, 1.4, 22.31], [4.33, 4.79, 22.43], [5.41, 6.82, 21.65], [0.33, 3.43, 21.53], [3.21, 1.55, 20.25], [2.28, 5.08, 20.34], [1.26, 0.21, 19.68], [4.27, 3.64, 19.85], [1.4, 3.03, 19.37], [4.22, 6.38, 19.68], [5.29, 1.9, 18.57], [0.14, 5.07, 18.66]], "relaxed_positions_A": [[5.06, 0.46, 6.54], [2.94, 4.15, 6.54], [0.81, 0.46, 6.54], [5.86, 3.38, 6.95], [3.8, 1.2, 7.27], [2.93, 2.69, 7.26], [2.07, 1.2, 7.27], [2.06, 2.2, 8.75], [2.93, 0.69, 8.75], [3.8, 2.2, 8.75], [0.0, 20.31, 9.31], [0.88, 2.88, 9.72], [5.86, 4.4, 9.73], [4.99, 2.88, 9.73], [4.99, 3.9, 11.17], [5.87, 2.37, 11.17], [0.88, 3.9, 11.17], [2.93, 1.69, 11.65], [3.81, 4.57, 12.14], [0.0, 1.02, 12.13], [2.06, 4.57, 12.15], [4.98, 0.51, 13.55], [2.94, 4.07, 13.59], [0.88, 0.51, 13.57], [0.01, 3.41, 14.15], [3.8, 1.17, 14.52], [2.92, 2.7, 14.55], [2.06, 1.18, 14.55], [2.1, 2.17, 16.04], [2.97, 0.65, 16.01], [3.85, 2.19, 15.94], [0.06, 20.33, 16.29], [0.92, 2.9, 16.98], [0.03, 4.37, 16.82], [5.07, 2.85, 16.82], [2.13, 5.54, 6.54], [0.0, 9.23, 6.54], [3.74, 5.54, 6.54], [2.93, 8.46, 6.95], [0.86, 6.28, 7.27], [0.0, 7.77, 7.26], [5.01, 6.28, 7.27], [5.0, 7.28, 8.75], [0.0, 5.77, 8.75], [0.87, 7.28, 8.75], [2.94, 5.07, 9.31], [3.81, 7.96, 9.72], [2.93, 9.48, 9.73], [2.05, 7.96, 9.73], [2.05, 8.98, 11.17], [2.93, 7.45, 11.17], [3.81, 8.98, 11.17], [0.0, 6.77, 11.65], [0.88, 9.66, 12.13], [2.94, 6.09, 12.13], [4.99, 9.65, 12.13], [2.08, 5.6, 13.58], [0.01, 9.15, 13.56], [3.83, 5.59, 13.56], [2.95, 8.45, 14.12], [0.92, 6.3, 14.53], [0.03, 7.8, 14.53], [5.01, 6.29, 14.5], [4.98, 7.29, 15.96], [0.0, 5.75, 15.91], [0.9, 7.27, 16.03], [2.96, 5.03, 16.78], [3.85, 8.02, 16.98], [2.8, 9.44, 16.98], [2.07, 7.91, 17.14], [5.06, 10.62, 6.54], [2.94, 14.31, 6.54], [0.81, 10.62, 6.54], [5.86, 13.54, 6.95], [3.8, 11.36, 7.27], [2.93, 12.85, 7.26], [2.07, 11.36, 7.27], [2.06, 12.36, 8.75], [2.93, 10.85, 8.75], [3.8, 12.36, 8.75], [0.0, 10.15, 9.31], [0.88, 13.04, 9.72], [5.86, 14.56, 9.73], [4.99, 13.04, 9.73], [4.99, 14.06, 11.17], [5.87, 12.53, 11.17], [0.88, 14.06, 11.17], [2.93, 11.85, 11.65], [3.81, 14.73, 12.15], [5.86, 11.18, 12.13], [2.05, 14.73, 12.14], [4.99, 10.67, 13.57], [2.93, 14.23, 13.59], [0.89, 10.67, 13.55], [5.85, 13.57, 14.15], [3.81, 11.34, 14.55], [2.94, 12.86, 14.55], [2.06, 11.33, 14.52], [2.02, 12.35, 15.94], [2.9, 10.81, 16.01], [3.77, 12.33, 16.04], [5.81, 10.17, 16.29], [0.8, 13.01, 16.82], [5.84, 14.53, 16.82], [4.95, 13.06, 16.98], [2.13, 15.7, 6.54], [0.0, 19.39, 6.54], [3.74, 15.7, 6.54], [2.93, 18.62, 6.95], [0.86, 16.44, 7.27], [0.0, 17.93, 7.26], [5.01, 16.44, 7.27], [5.0, 17.44, 8.75], [0.0, 15.93, 8.75], [0.87, 17.44, 8.75], [2.94, 15.23, 9.31], [3.81, 18.12, 9.72], [2.93, 19.64, 9.73], [2.05, 18.12, 9.73], [2.05, 19.14, 11.17], [2.93, 17.61, 11.17], [3.81, 19.14, 11.17], [0.0, 16.93, 11.65], [0.88, 19.81, 12.13], [2.93, 16.25, 12.13], [4.99, 19.82, 12.13], [2.04, 15.75, 13.56], [5.85, 19.31, 13.56], [3.79, 15.76, 13.58], [2.91, 18.61, 14.12], [0.85, 16.45, 14.5], [5.83, 17.96, 14.53], [4.95, 16.46, 14.53], [4.96, 17.43, 16.03], [5.86, 15.91, 15.91], [0.88, 17.45, 15.96], [2.9, 15.19, 16.78], [3.79, 18.07, 17.14], [3.07, 19.6, 16.98], [2.01, 18.18, 16.98], [3.37, 10.05, 29.41], [2.49, 13.44, 29.4], [1.47, 8.7, 28.66], [4.39, 12.09, 28.66], [1.52, 11.47, 28.38], [4.33, 8.08, 28.37], [5.48, 10.09, 27.72], [0.38, 13.48, 27.72], [3.33, 11.69, 26.55], [2.53, 8.3, 26.56], [1.49, 10.32, 25.72], [4.38, 13.71, 25.72], [1.4, 13.13, 25.47], [4.46, 9.75, 25.47], [5.42, 11.77, 24.59], [0.45, 8.38, 24.59], [3.38, 13.45, 23.51], [2.51, 10.08, 23.51], [1.61, 12.04, 22.48], [4.35, 8.69, 22.77], [1.43, 8.16, 22.31], [4.51, 11.51, 22.44], [5.53, 13.52, 21.6], [0.44, 10.13, 21.39], [3.2, 8.45, 20.49], [2.6, 11.67, 20.28], [1.35, 7.08, 19.26], [4.52, 10.35, 19.73], [1.51, 9.86, 19.04], [4.43, 13.16, 19.47], [5.12, 8.31, 18.65], [0.54, 12.08, 18.61], [3.37, 16.83, 29.41], [2.49, 20.21, 29.4], [1.47, 15.47, 28.66], [4.39, 18.86, 28.66], [1.52, 18.24, 28.38], [4.33, 14.85, 28.37], [5.48, 16.87, 27.72], [0.38, -0.07, 27.72], [3.33, 18.47, 26.55], [2.53, 15.08, 26.56], [1.49, 17.09, 25.72], [4.38, 0.16, 25.72], [1.4, 19.9, 25.47], [4.46, 16.52, 25.47], [5.42, 18.54, 24.59], [0.45, 15.15, 24.59], [3.36, 20.25, 23.51], [2.58, 16.85, 23.57], [1.51, 18.85, 22.78], [4.42, 15.5, 22.62], [1.52, 14.89, 22.56], [4.44, 18.32, 22.3], [5.43, -0.03, 21.39], [0.44, 16.91, 21.71], [3.55, 15.24, 20.36], [2.66, 18.61, 20.5], [1.57, 13.81, 19.95], [4.51, 17.24, 19.26], [1.62, 16.55, 19.71], [4.36, 20.02, 19.03], [5.72, 15.16, 18.7], [0.74, 18.47, 18.65], [3.37, 3.28, 29.41], [2.49, 6.66, 29.4], [1.47, 1.92, 28.66], [4.39, 5.31, 28.66], [1.52, 4.69, 28.38], [4.33, 1.31, 28.37], [5.48, 3.32, 27.72], [0.38, 6.71, 27.72], [3.33, 4.92, 26.55], [2.53, 1.53, 26.56], [1.49, 3.54, 25.72], [4.38, 6.94, 25.72], [1.4, 6.36, 25.47], [4.46, 2.97, 25.47], [5.42, 4.99, 24.59], [0.45, 1.61, 24.59], [3.28, 6.69, 23.56], [2.48, 3.29, 23.51], [1.45, 5.33, 22.63], [4.25, 1.88, 22.48], [1.35, 1.35, 22.45], [4.34, 4.73, 22.55], [5.43, 6.75, 21.71], [0.33, 3.36, 21.6], [3.27, 1.51, 20.27], [2.31, 5.08, 20.36], [1.34, 0.19, 19.74], [4.29, 3.65, 19.94], [1.43, 3.0, 19.47], [4.25, 6.39, 19.71], [5.32, 1.92, 18.61], [0.14, 5.0, 18.7]], "largest_force_eV_per_A": 0.056}, "run_times": ["structure search with the learned potential PET-MAD and D3 (236 atoms): 878 s on 16 vCPUs (AMD EPYC).", "r²SCAN+rVV10 relaxation of a slab in our DFT code, 3 runs (96 to 236 atoms): 108 to 1,042 s each on 16 vCPUs (AMD EPYC, Intel Xeon).", "r²SCAN+rVV10 single point of a slab in our DFT code, 3 runs (96 to 236 atoms): 88 to 455 s each on 16 vCPUs (AMD EPYC)."]}